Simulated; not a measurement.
{"material": "amorphous SiO₂/largely crystalline HfO₂ with an oxide layer of 75% Ta and 25% Nb", "family": "dipole layers between amorphous silica and largely crystalline hafnia", "design": {"dopant": "Ta", "codopant": "Nb", "share": 25}, "added_cations_1e14_per_cm2": {"Nb": 1.81, "Ta": 5.44}, "method": "Learned potentials made this structure. NEP89 quenched the two films, and PET-MAD relaxed them, and then, with every mass set to 25 u, melted the middle of the stack at 5000 K, held it at 3200 K for 4.5 ps, cooled it to 1400 K in 9 ps and then to 100 K, and relaxed it. r²SCAN at 500 eV (PAW, Γ point, dipole correction) then relaxed it for up to 12 steps, towards 0.12 eV/Å. Atoms tagged 0 stayed where the potentials put them, and those tagged 2 moved as one body. The undoped stacks' and crystalline oxides' values were calculated beforehand in the DFT code, with the same PAW files. A threshold shift is the vacuum step of a blank, which is the same stack with a layer of HfO₂, less this stack's.", "check_against_measurements": "This method missed its check: for six elements, differences between mean shifts were 0.32 V off, where 0.25 was allowed and predicting no change gives 0.44. That supports a large change's direction, and not its size. The other quantities are unchecked. No measured shift was compared for Nb.", "limits": "There is no silicon channel, gate metal or fixed charge, and the layer was put at the interface by hand. The potentials have no explicit long-range electrostatics. PET-MAD's energies favour large dipoles more than r²SCAN's do, so it probably exaggerates differences between layers. The slab's free faces can set its gap. The melt's height is fixed by an assumed volume for each oxide, which the added thickness mostly repeats.", "note": "This is one small glass. Its step scatters from glass to glass by 0.6 to 1.2 V, depending on the layer, so only the mean of many is a prediction. A state's shares are as the DFT code divides it among the atoms, and another division would give other shares.", "zero_of_the_shifts": "The blank only adds HfO₂ to HfO₂, which should shift nothing, yet its vacuum step lies 0.26 ± 0.05 V from that of the stack with no layer, for an unknown cause. So the zero of these shifts is unsure by about that much, and those from the blank were mostly more negative than the measured ones. This layer's mean shift is negative from the blank and positive from the stack with no layer, so the calculation doesn't show which way it moves a threshold.", "threshold_shift_of_all_cells_V": {"mean": -0.196, "standard_error": 0.076, "cells": 127, "mean_from_the_stack_with_no_layer": 0.067}, "r2SCAN": {"vacuum_step_hafnia_less_silica_eV": -2.25, "slab_gap_eV": 3.785, "highest_filled_state_shares": {"O": 0.96, "Si": 0.01, "Hf": 0.0, "Ta": 0.02, "Nb": 0.01}, "lowest_empty_state_shares": {"O": 0.4, "Si": 0.0, "Hf": 0.6, "Ta": 0.0, "Nb": 0.0}, "threshold_shift_V": 0.56, "largest_force_left_eV_per_angstrom": 0.114, "dopants": {"Nb": {"effective_coordination_number": 4.46, "oxygen_bond_angstrom": 1.887, "share_of_its_oxygens_on_Si": 0.11, "share_of_its_oxygens_on_Hf": 0.44}, "Ta": {"effective_coordination_number": 4.91, "oxygen_bond_angstrom": 1.926, "share_of_its_oxygens_on_Si": 0.56, "share_of_its_oxygens_on_Hf": 0.08}}, "Si_O_Si_bridges": 40, "oxygens_on_one_Si": 16, "O_O_bonds": 0}, "structure_from_the_learned_potentials": {"cell_angstrom": [10.5, 10.5, 30.0], "elements": "O O O O O O O O O Si O O Si Si O Si Si Si O O O O O O O Si O O O O O Si O O O O O O O O O O Si Si Si O Si O O O Si O O O Si Si O O Si Si Si O Si O Si Si O O Si O Si Si O Hf O O O O O O O Hf Hf O O O Hf Hf O Hf O O O Hf Hf O Hf O O O Hf O O O O O O Hf O O O O Hf O O Hf O Hf Hf O O O O Hf O Hf O O O O O Hf O Hf Hf O Hf Hf O Hf O Hf O O O O Ta Ta Ta O O O O O Nb O O O O Ta Ta O O O O O O Nb Ta O O O", "tags": "1001000100101011101011011101100011011110001100100000001011101111101100002221211212211121211222111111121212112122211111221221121112222212212221221111111111111111111111111111", "positions_angstrom": [[1.953, 2.992, 10.225], [7.977, 2.748, 6.97], [0.426, 9.484, 7.552], [1.389, 9.126, 17.235], [2.584, 2.646, 5.842], [4.185, 0.449, 6.303], [9.515, 9.741, 5.365], [1.363, 5.876, 9.788], [2.039, 4.202, 7.868], [7.746, 1.691, 8.165], [4.907, 2.879, 17.504], [6.371, 1.012, 7.708], [2.962, 2.002, 9.38], [0.568, 9.525, 5.926], [1.778, 2.976, 14.975], [5.095, 4.443, 9.486], [2.378, 4.406, 14.327], [9.56, 9.828, 8.34], [6.224, 10.067, 10.392], [1.297, 8.131, 5.428], [8.922, 6.063, 10.107], [3.834, 8.715, 10.142], [8.597, 4.931, 5.728], [0.07, 7.384, 11.469], [7.368, 2.015, 9.721], [1.318, 3.489, 11.647], [0.085, 3.268, 6.34], [8.401, 6.648, 14.722], [5.234, 4.924, 11.035], [8.351, 9.051, 7.584], [9.152, 0.88, 8.17], [5.559, 10.349, 6.961], [4.349, 2.972, 9.202], [0.109, 4.581, 11.508], [2.138, 6.81, 7.604], [1.421, 9.565, 10.688], [9.561, 9.33, 9.884], [5.675, 1.673, 11.827], [1.259, 5.538, 14.643], [9.245, 4.48, 8.312], [2.243, 1.184, 7.995], [7.773, 6.522, 7.679], [10.475, 5.97, 10.665], [5.618, 6.432, 11.535], [9.147, 3.828, 6.804], [1.614, 5.299, 5.545], [2.974, 9.786, 10.959], [8.038, 7.598, 5.343], [1.598, 0.23, 5.592], [6.657, 4.666, 8.939], [1.607, 3.85, 6.35], [4.051, 5.562, 8.862], [10.165, 6.702, 6.708], [6.602, 9.758, 5.822], [6.821, 1.0, 10.881], [1.216, 6.734, 6.269], [8.54, 9.733, 15.364], [6.912, 6.326, 12.518], [5.382, 8.851, 9.722], [2.69, 1.112, 6.425], [7.229, 7.288, 13.802], [4.398, 7.048, 12.409], [0.008, 8.991, 11.179], [6.001, 7.418, 10.244], [1.433, 8.874, 15.668], [8.066, 5.465, 8.86], [3.31, 9.419, 12.5], [10.138, 9.734, 12.576], [8.619, 6.443, 6.307], [5.19, 9.317, 8.193], [2.451, 5.576, 8.617], [8.099, 9.102, 5.972], [5.579, 3.951, 22.84], [4.109, 7.452, 24.227], [2.814, 2.205, 24.602], [5.424, 5.56, 17.147], [5.256, 9.201, 24.653], [6.926, 5.744, 21.026], [0.714, 2.14, 12.336], [8.108, 3.953, 22.65], [9.206, 9.292, 18.056], [6.696, 5.701, 23.131], [1.445, 2.204, 23.127], [1.754, 2.214, 20.97], [9.955, 0.863, 19.638], [1.675, 5.61, 20.996], [1.446, 9.203, 23.125], [0.484, 5.544, 19.165], [0.007, 2.201, 24.654], [3.112, 0.482, 20.468], [4.969, 9.992, 14.359], [2.814, 9.206, 24.6], [2.812, 5.707, 24.601], [4.109, 0.451, 24.23], [8.138, 4.096, 20.525], [4.369, 2.431, 20.434], [2.97, 3.912, 20.58], [3.157, 1.304, 13.316], [7.092, 3.69, 15.682], [6.726, 4.018, 19.111], [5.602, 9.173, 19.244], [2.859, 7.453, 22.643], [1.718, 9.325, 20.871], [5.254, 5.701, 24.653], [9.39, 5.931, 20.31], [8.063, 5.704, 24.607], [7.299, 2.182, 20.9], [5.837, 2.052, 19.071], [0.329, 3.954, 22.841], [9.521, 9.007, 20.606], [0.33, 7.454, 22.84], [0.007, 9.203, 24.653], [9.36, 7.453, 24.233], [7.076, 1.122, 14.112], [7.683, 1.477, 16.904], [5.683, 5.913, 19.044], [0.231, 7.881, 15.255], [0.544, 9.417, 19.02], [4.108, 3.951, 24.231], [8.109, 0.453, 22.648], [9.838, 3.649, 19.566], [8.065, 2.205, 24.608], [8.11, 7.452, 22.649], [0.606, 2.257, 18.777], [4.16, 5.538, 20.341], [6.696, 2.203, 23.133], [6.976, 7.458, 19.047], [6.911, 9.189, 21.009], [1.327, 7.412, 19.224], [2.859, 0.453, 22.644], [5.581, 0.453, 22.841], [9.362, 0.452, 24.231], [0.33, 0.453, 22.837], [1.444, 5.705, 23.127], [2.98, 7.495, 20.455], [5.256, 2.202, 24.657], [6.697, 9.203, 23.13], [8.372, 0.254, 20.599], [5.583, 7.452, 22.84], [9.359, 3.952, 24.234], [8.065, 9.205, 24.606], [8.22, 7.504, 20.6], [2.856, 3.953, 22.646], [0.006, 5.703, 24.655], [5.804, 7.505, 14.57], [4.566, 0.414, 18.984], [5.216, 1.222, 13.639], [1.459, 1.444, 13.945], [10.108, 6.077, 15.44], [1.842, 0.599, 18.886], [3.341, 0.773, 10.376], [8.097, 0.668, 11.795], [6.212, 9.266, 17.242], [4.177, 9.194, 20.786], [5.3, 4.006, 16.073], [1.345, 10.32, 14.905], [10.165, 2.363, 17.035], [3.776, 4.797, 15.018], [7.62, 8.756, 13.174], [4.202, 8.335, 13.853], [8.821, 2.584, 15.694], [2.821, 8.15, 15.095], [4.355, 7.564, 18.916], [9.551, 4.221, 15.169], [10.268, 5.891, 17.296], [7.085, 0.346, 19.083], [1.849, 3.982, 18.853], [7.846, 10.068, 17.036], [8.545, 10.395, 13.483], [9.666, 1.461, 14.39], [2.406, 4.132, 12.701], [4.861, 2.528, 14.815]]}, "structure_after_r2SCAN": {"cell_angstrom": [10.5, 10.5, 30.0], "elements": "O O O O O O O O O Si O O Si Si O Si Si Si O O O O O O O Si O O O O O Si O O O O O O O O O O Si Si Si O Si O O O Si O O O Si Si O O Si Si Si O Si O Si Si O O Si O Si Si O Hf O O O O O O O Hf Hf O O O Hf Hf O Hf O O O Hf Hf O Hf O O O Hf O O O O O O Hf O O O O Hf O O Hf O Hf Hf O O O O Hf O Hf O O O O O Hf O Hf Hf O Hf Hf O Hf O Hf O O O O Ta Ta Ta O O O O O Nb O O O O Ta Ta O O O O O O Nb Ta O O O", "tags": "1001000100101011101011011101100011011110001100100000001011101111101100002221211212211121211222111111121212112122211111221221121112222212212221221111111111111111111111111111", "positions_angstrom": [[1.934, 3.003, 10.187], [7.977, 2.748, 6.97], [0.426, 9.484, 7.552], [1.295, 9.26, 17.224], [2.584, 2.646, 5.842], [4.185, 0.449, 6.303], [9.515, 9.741, 5.365], [1.372, 5.879, 9.797], [2.039, 4.202, 7.868], [7.746, 1.691, 8.165], [4.782, 3.039, 17.434], [6.371, 1.012, 7.708], [2.96, 2.013, 9.372], [0.568, 9.525, 5.926], [1.834, 3.055, 14.94], [5.096, 4.458, 9.492], [2.382, 4.473, 14.238], [9.56, 9.828, 8.34], [6.231, 10.119, 10.382], [1.297, 8.131, 5.428], [8.924, 6.076, 10.1], [3.856, 8.766, 10.19], [8.597, 4.931, 5.728], [0.073, 7.388, 11.475], [7.378, 2.059, 9.704], [1.312, 3.502, 11.605], [0.085, 3.268, 6.34], [8.436, 6.788, 14.601], [5.222, 4.977, 11.036], [8.351, 9.051, 7.584], [9.152, 0.88, 8.17], [5.559, 10.349, 6.961], [4.352, 2.98, 9.221], [0.088, 4.575, 11.488], [2.138, 6.81, 7.604], [1.416, 9.559, 10.654], [9.55, 9.327, 9.884], [5.706, 1.773, 11.785], [1.249, 5.586, 14.538], [9.245, 4.48, 8.312], [2.243, 1.184, 7.995], [7.773, 6.522, 7.679], [10.475, 5.977, 10.657], [5.606, 6.488, 11.524], [9.147, 3.828, 6.804], [1.614, 5.299, 5.545], [2.952, 9.819, 10.975], [8.038, 7.598, 5.343], [1.598, 0.23, 5.592], [6.657, 4.666, 8.939], [1.607, 3.85, 6.35], [4.051, 5.562, 8.862], [10.165, 6.702, 6.708], [6.602, 9.758, 5.822], [6.828, 1.051, 10.854], [1.216, 6.734, 6.269], [8.305, 9.787, 15.276], [6.916, 6.39, 12.482], [5.39, 8.89, 9.726], [2.69, 1.112, 6.425], [7.252, 7.422, 13.7], [4.416, 7.142, 12.421], [0.009, 8.99, 11.164], [6.0, 7.454, 10.228], [1.464, 8.949, 15.67], [8.066, 5.465, 8.86], [3.222, 9.469, 12.541], [10.163, 9.766, 12.56], [8.619, 6.443, 6.307], [5.19, 9.317, 8.193], [2.451, 5.576, 8.617], [8.099, 9.102, 5.972], [5.326, 4.194, 22.782], [3.856, 7.695, 24.169], [2.56, 2.448, 24.544], [5.228, 5.741, 17.117], [5.003, 9.444, 24.595], [6.666, 5.994, 20.977], [0.759, 2.146, 12.321], [7.856, 4.196, 22.592], [8.995, 9.428, 17.972], [6.442, 5.944, 23.073], [1.192, 2.448, 23.069], [1.486, 2.445, 20.928], [9.675, 1.077, 19.513], [1.39, 5.825, 20.944], [1.193, 9.446, 23.067], [0.233, 5.747, 19.081], [-0.246, 2.444, 24.596], [2.828, 0.721, 20.409], [5.133, 10.104, 14.184], [2.561, 9.449, 24.542], [2.56, 5.951, 24.543], [3.856, 0.694, 24.172], [7.89, 4.344, 20.462], [4.098, 2.679, 20.401], [2.692, 4.145, 20.526], [3.252, 1.394, 13.298], [7.032, 3.889, 15.685], [6.473, 4.252, 19.087], [5.324, 9.412, 19.162], [2.606, 7.696, 22.585], [1.443, 9.564, 20.812], [5.001, 5.944, 24.594], [9.072, 6.173, 20.114], [7.81, 5.947, 24.548], [7.043, 2.417, 20.853], [5.583, 2.28, 19.074], [0.076, 4.197, 22.783], [9.248, 9.249, 20.536], [0.077, 7.697, 22.782], [-0.246, 9.446, 24.595], [9.107, 7.696, 24.175], [7.227, 1.463, 14.096], [7.631, 1.566, 16.769], [5.424, 6.152, 19.0], [0.295, 7.934, 15.211], [0.306, 9.629, 18.932], [3.855, 4.194, 24.173], [7.856, 0.696, 22.59], [9.602, 3.861, 19.544], [7.812, 2.448, 24.549], [7.858, 7.695, 22.59], [0.334, 2.482, 18.676], [3.886, 5.769, 20.29], [6.443, 2.446, 23.074], [6.7, 7.705, 18.988], [6.64, 9.437, 20.946], [1.048, 7.617, 19.196], [2.606, 0.697, 22.586], [5.328, 0.696, 22.782], [9.109, 0.695, 24.173], [0.077, 0.696, 22.778], [1.191, 5.948, 23.069], [2.716, 7.719, 20.391], [5.003, 2.445, 24.599], [6.444, 9.446, 23.072], [8.113, 0.494, 20.522], [5.33, 7.695, 22.781], [9.106, 4.196, 24.176], [7.812, 9.449, 24.547], [7.951, 7.753, 20.532], [2.603, 4.196, 22.588], [-0.247, 5.946, 24.597], [5.865, 7.635, 14.534], [4.304, 0.664, 18.963], [5.304, 1.383, 13.609], [1.543, 1.5, 13.93], [10.09, 6.132, 15.306], [1.581, 0.836, 18.815], [3.322, 0.802, 10.395], [8.108, 0.733, 11.77], [5.93, 9.516, 17.175], [3.892, 9.42, 20.714], [5.238, 4.187, 16.031], [1.42, 10.388, 14.897], [9.978, 2.584, 16.917], [3.779, 4.933, 14.887], [7.647, 8.857, 13.027], [4.234, 8.446, 13.853], [8.692, 2.666, 15.475], [2.91, 8.28, 15.178], [4.088, 7.785, 18.859], [9.465, 4.285, 14.928], [10.15, 5.943, 17.163], [6.839, 0.579, 19.001], [1.603, 4.193, 18.794], [7.627, 10.2, 16.941], [8.596, 10.489, 13.438], [9.756, 1.443, 14.372], [2.417, 4.172, 12.623], [4.896, 2.66, 14.8]]}, "run_times": ["melt and quench of 2 cells with the learned potential PET-MAD, 64 runs (172 atoms): 3,466 to 6,627 s each on 4 vCPUs (AMD EPYC, Intel Xeon).", "r²SCAN relaxation, 128 runs (172 atoms): 137 to 808 s each on 16 vCPUs (AMD EPYC, Intel Xeon).", "HSE06 single point, 4 runs (172 atoms): 474 to 618 s each on 16 vCPUs (AMD EPYC)."]}